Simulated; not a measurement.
{"material": "amorphous Si₅₄B₄₆ oxynitride with 10% N", "nominal_atomic_percent": {"B": 17.13, "N": 6.28, "O": 56.49, "Si": 20.11}, "how_its_cells_were_made": "The learned potential PET-MAD-S 1.6 cooled 6 melts of about 99 atoms (starting temperature 4200 to 4400 K) at 120 K/ps, with its pressure corrected to DFT's, to 45% of their starting temperature, and then to 300 K in a few ps. VASP, in r²SCAN+rVV10 without spin, then relaxed each glass's atoms and volume at 0 K. Springs kept the hot anions from pairing. So fast a quench leaves more disorder than a real glass has, and the composition may really crystallise or unmix.", "caution": "Some of these results are doubtful; see the notes after them.", "cell": "Number 2 of 6. One cell's values scatter about the glass's.", "atoms_in_the_cell": {"B": 18, "N": 6, "O": 58, "Si": 20}, "structure": {"method": "A learned potential's quench, last relaxed in r²SCAN+rVV10 by our DFT code.", "cubic_cell_side_angstrom": 11.225, "positions_angstrom": {"B": [[6.23, 3.35, 8.09], [2.29, 3.3, 4.25], [5.03, 6.04, 6.99], [0.67, 3.26, 6.21], [2.1, 10.2, 11.02], [6.76, 2.87, 3.85], [5.33, 9.39, 7.56], [0.81, 5.64, 8.98], [4.65, 0.37, 7.91], [2.29, 3.11, 1.72], [1.64, 3.84, 10.5], [5.69, 4.76, 2.54], [2.86, 6.68, 7.64], [10.91, 6.88, 1.56], [7.26, 5.01, 6.66], [10.24, 2.96, 3.53], [4.14, 4.33, 5.21], [7.89, 8.0, 11.19]], "N": [[1.71, 3.54, 3.0], [5.11, 2.26, 10.71], [4.4, 5.28, 5.99], [6.5, 6.19, 6.99], [10.88, 3.66, 6.9], [1.49, 3.76, 0.71]], "O": [[6.94, 7.37, 0.72], [1.65, 0.39, 3.64], [2.64, 9.36, 4.7], [10.38, 3.31, 2.19], [2.01, 5.9, 8.36], [11.09, 6.77, 0.22], [10.95, 6.49, 8.9], [4.05, 0.44, 4.55], [8.83, 7.68, 7.01], [7.97, 9.36, 11.22], [10.04, 4.01, 4.37], [4.52, 9.1, 6.48], [7.1, 2.73, 8.96], [8.74, 7.26, 10.41], [10.03, 8.22, 4.67], [4.37, 8.04, 1.0], [7.04, 8.18, 5.2], [3.67, 3.44, 4.36], [3.8, 1.22, 8.55], [2.67, 3.22, 9.85], [10.54, 1.68, 3.94], [4.22, 6.66, 7.93], [6.33, 4.15, 3.59], [11.18, 8.69, 6.88], [9.78, 11.22, 10.57], [6.54, 8.81, 7.72], [3.6, 10.17, 2.45], [4.91, 3.54, 8.38], [5.1, 4.03, 1.55], [10.77, 6.14, 5.95], [10.98, 10.94, 8.22], [1.18, 10.9, 10.35], [0.14, 5.83, 2.32], [6.78, 3.76, 6.93], [6.12, 2.1, 4.75], [0.72, 4.58, 9.82], [2.07, 10.13, 7.1], [10.26, 7.97, 2.07], [1.68, 2.95, 5.45], [8.48, 5.08, 6.09], [5.89, 8.68, 2.91], [4.89, 10.36, 8.43], [10.69, 10.33, 3.17], [6.48, 10.69, 4.62], [7.61, 2.63, 0.42], [3.47, 10.44, 11.06], [8.29, 9.37, 3.18], [5.84, 1.48, 1.93], [7.2, 0.46, 10.27], [8.25, 0.32, 1.45], [2.41, 7.54, 6.67], [5.34, 0.75, 6.77], [10.76, 8.89, 9.87], [5.57, 6.12, 2.53], [7.87, 2.4, 3.16], [0.02, 11.08, 5.65], [1.85, 9.13, 0.68], [3.29, 2.19, 1.57]], "Si": [[7.47, 1.69, 1.76], [4.05, 2.57, 9.4], [2.92, 9.01, 6.25], [9.84, 8.96, 3.27], [10.96, 10.48, 9.76], [0.46, 4.26, 2.01], [0.09, 0.28, 4.09], [6.92, 9.25, 4.01], [4.81, 2.48, 1.14], [6.77, 2.02, 10.37], [10.2, 7.64, 6.15], [2.98, 10.7, 3.83], [5.52, 0.65, 5.16], [0.44, 10.22, 6.95], [3.45, 9.35, 1.09], [10.35, 7.37, 10.13], [8.31, 10.91, 11.17], [10.02, 4.69, 5.87], [7.23, 7.7, 6.73], [5.73, 7.54, 1.78]]}}, "density": {"method": "The volume that VASP's r²SCAN+rVV10 gave after the learned potential's quench.", "known_error": "It was 4% from the measured density (root mean square) in 45 oxide glasses and dense films.", "g_per_cm3": 2.08}, "thermal_conductivity": {"method": "Calculated by the harmonic theory of Allen and Feldman, in r²SCAN+rVV10 without spin, by our plane-wave PAW DFT code. That relaxed the cell's atoms again at its volume, to 0.003 eV/Å, and found its force constants by perturbation theory, at 500 eV and Γ. They were interpolated to 4×4×4 wavevectors, with the long-ranged forces of the Born charges. A mode's diffusivity sums its couplings to the others by the heat flux, and we gave that sum's delta function a Gaussian's standard deviation of 1.7 meV, which is four spacings of the lower half of the modes. The modes have Bose–Einstein statistics, and the structure is frozen at every temperature. Anharmonicity, the long free paths of sound waves, any electrons' heat and a film's interfaces are left out.", "known_error": "It usually reads low, and it failed its check on films. For about 55 bulk oxide glasses at room temperature, it gave a median 0.8 of the measured value, and 0.65 to 1.1 for eight in ten. About a quarter of those were measured as diffusivities, which we multiplied by our own heat capacities. For 19 oxide and nitride films the median was 0.8 too, but that range was 0.5 to 1.6, and it predicted the changes between one laboratory's films no better than assuming none. In–Zn and In–Ga–Zn oxides read 0.45 to 0.75, and no oxide of Hf or Zr could be checked. Other temperatures are nearly unchecked, and the cold values can be much lower still, as Si₃N₄'s was at 100 K.", "at_300_k_w_per_m_k": 0.689, "along_x_y_and_z_at_300_k_w_per_m_k": [0.758, 0.707, 0.603], "by_temperature_w_per_m_k": {"100 K": 0.332, "150 K": 0.461, "200 K": 0.557, "250 K": 0.631, "300 K": 0.689, "400 K": 0.777, "500 K": 0.837, "600 K": 0.879}}, "dielectric_response": {"method": "Perturbation theory in r²SCAN+rVV10 by our DFT code, on a shifted 2×2×2 mesh, with the ions' part from the harmonic modes at Γ. One soft mode can dominate that part in a cell.", "known_error": "These weren't themselves checked against measurements. In 356 oxide cells both constants were a median 2% above those of a method in VASP, whose static constant erred by about 25% against measured oxides. That one was 1.6 to 1.8 times too high for five of nine films with much La or Zr, and only 0.4 to 0.6 of the four highest measured constants, those of Nb₂O₅, SrTa₂O₆, LaLuO₃ and a bismuth borate.", "electronic_dielectric_constant": 2.24, "static_dielectric_constant": 3.74, "mean_born_charges_e": {"B": 2.18, "N": -1.8, "O": -1.6, "Si": 3.22}}, "notes_on_the_results": {"caution": ["In this cell, as last relaxed in r²SCAN+rVV10 by our DFT code, boron has only two neighbours within 2 Å at 2 of 18 sites. The learned potential's fast quench often leaves such atoms, which a real glass needn't have. In r²SCAN+rVV10, cells with them typically have a harmonic mode at 1,800 to 2,100 cm⁻¹, which cells without them lack."]}, "run_times": ["r²SCAN+rVV10 relaxation, perturbation theory with a field and Allen–Feldman sums in our DFT code (102 atoms): 447 s on 16 vCPUs (AMD EPYC)."]}